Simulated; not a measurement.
{"what": "The passage of one Sn atom through monolayer GaSe with one Se vacancy in the upper face.", "series": ["Metals through monolayer GaSe with one Se vacancy in the upper face (the metal changes)", "Sn through openings in monolayer GaSe (the opening changes)", "Sn through sheets with one chalcogen vacancy in the upper face (the sheet changes)"], "method": "Plane-wave PAW DFT in our DFT code, with a smooth cutoff about 450 eV, Gaussian smearing of 0.01 eV, a dipole correction and a search for lower electronic states at each minimum and top. Structures, and every value that names no other method, are from r²SCAN+rVV10 on Γ alone, at its own lattice constant. The values of HSE06+rVV10, rev-vdW-DF2, RPBE are single points at those structures, and not their own minima or saddles. HSE06's rVV10 has our DFT code's own fitted damping. RPBE has no dispersion. Each value under energies includes the change that r²SCAN+rVV10 gave on a Γ-centred 3×3 k-mesh. The periodic cell is neutral, with one guest, and the sheet free-standing, with no substrate, metal film or field. Energies are static, with no zero-point or thermal terms, and with collinear spin and no spin–orbit coupling.", "search": "The learned potential PET-MAD-S 1.6 proposed the structures: it dropped the atom on up to ten spots of each face (or of one, where they're alike) and put it at 16 random places in the sheet, all within 2.8 Å of the defect's middle, and relaxed 11 ways through, of which 2 had their minima relaxed in DFT. The minima and tops given here were then relaxed in r²SCAN+rVV10, with every atom free and the cell fixed, the tops by a climbing elastic band. The atom was also dropped into the widest channel in r²SCAN+rVV10 itself. The path is the lowest over all those hops, which may be joined through copies by symmetry. Hops that looked far lower than the highest weren't climbed. No path was tried on which the atom stays behind in place of one of the sheet's, so a lower route may exist.", "lab_check": "The barriers are unchecked, as we found no measured one for a metal's passage through a known opening. Against related measurements, mostly on supported sheets or bulk crystals, r²SCAN+rVV10 missed two of our marks. Taking a top under the free atom's energy plus 0.3 eV as passable, it gave 4 of 5 reported outcomes (3 of them inferred with DFT's help), but not the only one that was blocked, Au at bilayer silica. For K on graphene it gave a binding 46% (0.46 eV) stronger, and a height just over 7% lower, than those on graphite, against marks of 25% and 7%. It met our marks on 6 bond lengths in graphene's holes (1.2% off on average; 4 are EXAFS fits of N-doped carbon powders) and on adatoms' sites and magnetism (5 of 6 right, but not Co's site).", "known_errors": "The search can miss a lower path or minimum. A second one, with other random starts and twice the effort, moved 5 of 58 random cases' barriers by over 0.1 eV: one down by 0.4 eV (53%), and four up by 8 to 14%. Another learned potential led DFT to a barrier over 0.1 eV lower in 2 of 27 (by 4 to 5%), and to such a deeper minimum in 1 of 28 (by 7% of its binding). Cells about twice as large moved 10 barriers by 0.05 eV on average (1.5% of their mean, but 45% of the smallest), and their binding energies by up to 7%, though the cases that depend most on the k-mesh weren't among them. In 4 cases VASP, on the same structures, differed by up to 0.02 eV in the barrier (at most 8%) and up to 0.13 eV in the binding energy (29% of that one).", "definitions": "A minimum counts if the guest has pulled none of the sheet's atoms from its place and lies within 3.6 Å of the defect's axis, or else only where no other was found. A landing is the lowest such one that an atom dropped from that side relaxed into, which can lie within the sheet, or at which the proposed paths stopped at over 2.9 Å from the middle on that side, if the way from there has the same top. A barrier is the path's top over that landing, so it leaves out the energy to get away again afterwards. The binding energy is the free atom's and the empty sheet's, less that of the deepest minimum that counts, which needn't lie on the path. A height is over the sheet's middle plane, as that lies about the atom. The solid metal is β-Sn. An atom is out of its place if it has lost over half of its bonds or, except at a landing, if the guest has taken its site. Such exchanges weren't searched for, and can lie much deeper.", "doubts": ["Some of these results are doubtful; see the notes after them."], "empty_sheet": {"cell": "Ga32Se31", "unstrained_lattice_constant_A": 3.751, "faces_are_alike": false, "widest_straight_channel_radius_to_the_nuclei_A": 2.03, "cell_moment_muB": {"r²SCAN+rVV10": 0.0, "HSE06+rVV10": 0.0, "rev-vdW-DF2": 0.0, "RPBE": 0.0}, "highest_filled_and_lowest_empty_level_from_the_upper_vacuum_eV": {"r²SCAN+rVV10": [-5.81, -3.96], "HSE06+rVV10": [-6.02, -3.8]}, "about": "This is the lowest form that was found from starts near the plain cut. One whose atoms have hopped to other sites could be lower.", "largest_move_as_the_opening_relaxed_A": 0.32}, "free_atom_moment_muB": {"r²SCAN+rVV10": 2.0, "HSE06+rVV10": 2.0, "rev-vdW-DF2": 2.0, "RPBE": 2.0}, "outcome": "A trap lies on the path, out of which the atom has to climb about 2.4 eV in r²SCAN+rVV10, more than the barrier from above. On the way from below the atom meets a trap, out of which it has to climb about 1.8 eV in r²SCAN+rVV10, more than the barrier from that side. In r²SCAN+rVV10 the cell's moment is 2 μB at the upper landing and 0 at the top, so the barrier assumes that the spin changes freely on the way.", "energies": {"barrier_from_above_eV": {"r²SCAN+rVV10": 2.42, "HSE06+rVV10": 2.14, "rev-vdW-DF2": 1.97, "RPBE": 2.17}, "barrier_from_below_eV": {"r²SCAN+rVV10": 0.83, "HSE06+rVV10": 0.58, "rev-vdW-DF2": 0.74, "RPBE": 1.04}, "binding_energy_eV": {"r²SCAN+rVV10": 3.21, "HSE06+rVV10": 3.43, "rev-vdW-DF2": 2.66, "RPBE": 1.78}, "top_over_the_free_atom_eV": {"r²SCAN+rVV10": -0.43, "HSE06+rVV10": -0.7, "rev-vdW-DF2": -0.57, "RPBE": 0.34}, "top_over_the_deepest_minimum_eV": {"r²SCAN+rVV10": 2.79, "HSE06+rVV10": 2.73, "rev-vdW-DF2": 2.1, "RPBE": 2.11}, "deepest_minimum_over_the_solid_metal_eV": {"r²SCAN+rVV10": 0.18}, "top_over_the_solid_metal_eV": {"r²SCAN+rVV10": 2.96}, "deepest_minimum_over_an_adatom_on_the_perfect_sheet_eV": {"r²SCAN+rVV10": -2.37, "HSE06+rVV10": -2.59, "rev-vdW-DF2": -1.78, "RPBE": -1.36}, "top_over_an_adatom_on_the_perfect_sheet_eV": {"r²SCAN+rVV10": 0.42, "HSE06+rVV10": 0.14, "rev-vdW-DF2": 0.32, "RPBE": 0.75}}, "landing_from_above": {"nearest_neighbours_A": {"Ga": [2.83, 2.83, 2.83]}, "guest_hirshfeld_moment_muB": 0.7, "guest_bader_charge_e": 0.16, "largest_move_of_a_sheet_atom_A": 0.2, "cell_moment_muB": {"r²SCAN+rVV10": 2.0, "HSE06+rVV10": 2.0, "rev-vdW-DF2": 2.0, "RPBE": 2.0}, "highest_filled_and_lowest_empty_level_from_the_upper_vacuum_eV": {"r²SCAN+rVV10": [-5.53, -4.72], "HSE06+rVV10": [-5.75, -4.62]}}, "landing_from_below": {"nearest_neighbours_A": {"Se": [2.76, 2.78]}, "guest_hirshfeld_moment_muB": 0.72, "guest_bader_charge_e": 0.59, "largest_move_of_a_sheet_atom_A": 0.55, "cell_moment_muB": {"r²SCAN+rVV10": 0.0, "HSE06+rVV10": 0.0, "rev-vdW-DF2": 0.0, "RPBE": 0.0}, "highest_filled_and_lowest_empty_level_from_the_upper_vacuum_eV": {"r²SCAN+rVV10": [-4.98, -4.44], "HSE06+rVV10": [-5.13, -4.34]}}, "top_of_the_path": {"nearest_neighbours_A": {"Se": [2.62, 2.65], "Ga": [2.67, 2.7]}, "guest_hirshfeld_moment_muB": 0.0, "guest_bader_charge_e": 0.52, "sheet_bonds_opened": ["Ga–Se from 2.46 to 4.74 Å", "Ga–Se from 2.46 to 3.54 Å"], "sheet_bonds_made": ["Ga–Se from 4.18 to 2.62 Å"], "largest_move_of_a_sheet_atom_A": 2.15, "cell_moment_muB": {"r²SCAN+rVV10": 0.0, "HSE06+rVV10": 0.0, "rev-vdW-DF2": 0.0, "RPBE": 0.0}, "highest_filled_and_lowest_empty_level_from_the_upper_vacuum_eV": {"r²SCAN+rVV10": [-5.24, -4.18], "HSE06+rVV10": [-5.41, -4.04]}, "energy_of_bending_the_sheet_alone_eV": 4.25}, "structures": {"about": "Cartesian positions in Å, from r²SCAN+rVV10, of the guest and of 24 of the sheet's atoms about its way.", "cell": [[15.003, 0.0, 0.0], [-7.501, 12.993, 0.0], [0.0, 0.0, 19.0]], "empty": ["Ga -1.61 0.93 1.16", "Ga -1.81 1.04 -1.29", "Se 0.00 0.00 -2.59", "Se -1.82 3.13 2.33", "Se -1.87 3.25 -2.37", "Ga 0.00 -1.85 1.16", "Ga 0.00 -2.09 -1.29", "Se 1.80 -3.14 2.33", "Se 1.88 -3.25 -2.37", "Ga 1.61 0.93 1.16", "Ga 1.81 1.04 -1.29", "Se 3.62 0.01 2.33", "Se 3.75 -0.01 -2.37", "Se 1.82 3.13 2.33", "Se 1.87 3.25 -2.37", "Ga 3.75 -2.16 1.22", "Ga 3.76 -2.17 -1.21", "Se -3.62 0.01 2.33", "Se -3.75 -0.01 -2.37", "Ga -1.85 -5.37 1.24", "Ga -3.75 -2.16 1.22", "Ga -3.76 -2.17 -1.21", "Se -1.80 -3.14 2.33", "Se -1.88 -3.25 -2.37"], "landing_from_above": ["Sn 0.00 0.00 3.17", "Ga -1.77 1.02 1.22", "Ga -1.85 1.07 -1.22", "Se 0.00 0.00 -2.43", "Se -1.87 3.23 2.36", "Se -1.87 3.25 -2.37", "Ga 0.00 -2.05 1.22", "Ga 0.00 -2.14 -1.22", "Se 1.87 -3.23 2.36", "Se 1.88 -3.25 -2.37", "Ga 1.77 1.02 1.22", "Ga 1.85 1.07 -1.22", "Se 3.74 0.00 2.36", "Se 3.75 0.00 -2.37", "Se 1.87 3.23 2.36", "Se 1.87 3.25 -2.37", "Ga 3.76 -2.17 1.22", "Ga 3.76 -2.17 -1.21", "Se -3.73 0.00 2.36", "Se -3.75 0.00 -2.37", "Ga -1.87 -5.42 1.21", "Ga -3.76 -2.17 1.22", "Ga -3.76 -2.17 -1.21", "Se -1.87 -3.23 2.36", "Se -1.88 -3.25 -2.37"], "landing_from_below": ["Sn -0.97 -1.76 -4.39", "Ga -1.78 0.76 1.19", "Ga -1.95 1.08 -1.26", "Se -0.03 0.05 -2.53", "Se -1.83 3.05 2.28", "Se -1.90 3.26 -2.41", "Ga 0.02 -1.33 1.31", "Ga 0.11 -2.01 -1.04", "Se 1.79 -3.07 2.34", "Se 1.86 -3.20 -2.30", "Ga 1.76 0.76 1.18", "Ga 1.98 1.08 -1.28", "Se 3.79 -0.01 2.38", "Se 3.81 -0.04 -2.45", "Se 1.84 3.04 2.26", "Se 1.89 3.25 -2.44", "Ga 3.77 -2.18 1.26", "Ga 3.80 -2.16 -1.18", "Se -3.79 -0.01 2.41", "Se -3.81 -0.01 -2.45", "Ga -1.85 -5.31 1.27", "Ga -3.79 -2.17 1.28", "Ga -3.87 -2.09 -1.15", "Se -1.80 -3.08 2.30", "Se -1.85 -3.17 -2.16"], "top_of_the_path": ["Sn -0.88 -1.45 -0.72", "Ga -2.03 0.96 0.83", "Ga -2.04 1.39 -1.55", "Se -0.11 0.20 -2.61", "Se -1.81 3.02 2.25", "Se -1.92 3.51 -2.69", "Ga -0.02 -1.21 1.79", "Ga 0.47 -3.61 0.15", "Se 1.98 -3.32 2.27", "Se 1.87 -3.25 -2.07", "Ga 1.82 0.95 1.15", "Ga 1.77 1.06 -1.31", "Se 3.69 -0.02 2.38", "Se 3.69 -0.02 -2.37", "Se 1.83 3.15 2.28", "Se 1.89 3.27 -2.36", "Ga 3.88 -2.21 1.24", "Ga 3.81 -2.18 -1.18", "Se -3.81 0.07 2.24", "Se -3.89 0.02 -2.49", "Ga -1.67 -5.22 1.23", "Ga -3.79 -2.14 1.20", "Ga -3.89 -2.13 -1.25", "Se -1.84 -3.00 2.44", "Se -1.98 -3.19 -2.38"]}, "notes_on_the_results": {"doubts": ["The finer k-mesh moved r²SCAN+rVV10's binding energy from 2.87 to 3.21 eV, so it probably depends on the cell's size too.", "The finer k-mesh moved r²SCAN+rVV10's barrier from 2.15 to 2.42 eV, so it probably depends on the cell's size too."]}, "run_times": ["relaxation with r²SCAN+rVV10 in our DFT code (4 atoms): 10 s on 8 vCPUs (AMD EPYC).", "starting structures, relaxed by the learned potential PET-MAD-S 1.6 (63 atoms): 33 s on 4 vCPUs (AMD EPYC).", "r²SCAN+rVV10 relaxations in our DFT code, with searches for lower electronic states, 36 runs (63 to 64 atoms): 45 to 655 s each on 16 vCPUs (AMD EPYC, Intel Xeon).", "a search for resting places and paths, by the learned potential PET-MAD-S 1.6 (64 atoms): 1,086 s on 8 vCPUs (Intel Xeon).", "r²SCAN+rVV10 climbing elastic band in our DFT code, with a search for lower electronic states at its top, 9 runs (64 atoms): 311 to 4,821 s each on 16 vCPUs (AMD EPYC, Intel Xeon).", "single points in our DFT code, with searches for lower electronic states, by r²SCAN+rVV10, rev-vdW-DF2, RPBE, 6 runs (1 to 64 atoms): 136 to 1,159 s each on 16 vCPUs (AMD EPYC, Intel Xeon).", "HSE06+rVV10 single point in our DFT code, started from r²SCAN+rVV10's, with searches for lower electronic states, 4 runs (64 atoms): 24 to 32 s each on one H100.", "single points in our DFT code, with searches for lower electronic states, by r²SCAN+rVV10 (63 atoms): 130 s on 16 vCPUs (Intel Xeon).", "HSE06+rVV10 single point in our DFT code, started from r²SCAN+rVV10's, with searches for lower electronic states, 2 runs (1 to 63 atoms): 23 to 31 s each on one H200.", "r²SCAN+rVV10 relaxation of the solid metal in our DFT code (2 atoms): 20 s on 8 vCPUs (AMD EPYC)."]}